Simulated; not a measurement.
{"formula": "SrCa2Cu2", "space_group": "P4/mbm", "property": "electric field gradients and quadrupole couplings", "method": {"name": "r²SCAN", "program": "dft", "known_error": "In our tests on 74 crystals, 83 quadrupole couplings of various elements lay typically 10% from the measured ones, and within 25% four times in five, though small ones can be far off."}, "notes": ["The gradients are for atoms at rest. Vzz is the tensor's principal value of largest size. A coupling is the size of eQVzz/h, for the isotope's tabulated quadrupole moment Q (Stone, IAEA, INDC(NDS)-0833, 2021)."], "caution": "Some of these results are doubtful; see the notes after them.", "values": {"sites": {"Sr": {"Vzz_1e21_V_per_m2": 2.4, "asymmetry": 0.0, "isotope": "87Sr", "quadrupole_coupling_size_MHz": 17.7, "highest_NQR_line_MHz": 2.95}, "Ca": {"Vzz_1e21_V_per_m2": 1.97, "asymmetry": 0.28, "isotope": "43Ca", "quadrupole_coupling_size_MHz": 1.94, "highest_NQR_line_MHz": 0.412}, "Cu": {"Vzz_1e21_V_per_m2": -2.5, "asymmetry": 0.58, "Vzz_axis": "at right angles to c (towards a neighbouring Cu)", "isotope": "63Cu", "quadrupole_coupling_size_MHz": 13.3, "highest_NQR_line_MHz": 6.99}}}, "structure": {"cell": {"a": 7.907, "c": 4.474}, "sites": [["Sr", "2a", 0, 0, 0], ["Ca", "4h", 0.1621, 0.6621, 0.5], ["Cu", "4g", 0.3919, 0.8919, 0]], "relaxed_in": "r²SCAN", "starting_structure": "a calculated one from the Alexandria database"}, "ground_state": {"method": "r²SCAN", "program": "dft", "energy_above_hull_meV_per_atom": 85, "magnetic_order": "none"}, "notes_on_the_results": {"notes": ["By Löwdin's projections, Cu's d orbitals hold 9.79 electrons, and dxy + dx²−y² − (dxz + dyz)/2 − dz² is +0.01, with z along the axis of Vzz. These counts move charge from anions to cations, so they compare only between sites with like neighbours, and to about 0.03 electron. A positive imbalance makes Vzz more positive, but uneven p orbitals, which aren't counted, often outweigh it.", "At Sr and Ca, a coarser mesh of k-points may change the gradient by up to a quarter, or by 0.04 × 10²¹ V/m² where it is small.", "The remaining notes are on the crystal's structure and ground state.", "Another structure of this formula, one from Alexandria in space group Cmc2_1, lies 65 meV per atom below the crystal."]}, "run_times": {"this_property": ["r²SCAN single point with electric field gradients (10 atoms, 1,408 k-points): 35 s on 16 vCPUs (Intel Xeon).", "r²SCAN single point with electric field gradients (10 atoms, 648 k-points): 15 s on 4 vCPUs (AMD EPYC).", "r²SCAN single point (10 atoms, 350 k-points): 86 s on 4 vCPUs (Intel Xeon).", "Together these used 16 vCPU-minutes."]}}